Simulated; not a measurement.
{"formula": "CoPd2F9", "space_group": "C2", "property": "electric field gradients and quadrupole couplings", "method": {"name": "r²SCAN+U (U = 2.3 eV on Co)", "program": "our DFT code", "known_error": "In our tests on 74 crystals, none a known magnet or with a U, 83 quadrupole couplings lay typically 10% from the measured ones, but small ones can be far off, and in four salts with nearly degenerate d orbitals Fe's Mössbauer splittings were mostly 1.6 to 3 times too large."}, "notes": ["The gradients are for atoms at rest. Vzz is the tensor's principal value of largest size. A coupling is the size of eQVzz/h, for the isotope's tabulated quadrupole moment Q (Stone, IAEA, INDC(NDS)-0833, 2021). A site's number counts its element's sites in the structure's order.", "The gradients are those of the magnetic state, whose order, uneven filling of the orbitals or slight distortion can give a site a gradient or an asymmetry that the structure's symmetry forbids. Where it makes a site's atoms differ, the largest is given. An NQR line leaves out the hyperfine field of that order, which would split it.", "The remaining notes are on the crystal's structure and ground state.", "r²SCAN+U can choose the wrong magnetic order, or give one to a crystal that really has none.", "With a U, an order of the d orbitals can distort a crystal far more than it really does."], "caution": "The crystal's structure or ground state is in some doubt; see the notes after the results.", "structure": {"cell": {"a": 8.57, "b": 4.865, "c": 7.201, "beta": 90.03}, "sites": [["Co", "2a", 0, 0, 0], ["Pd", "4c", 0.1722, 0.5047, 0.3358], ["F", "2b", 0, 0.6448, 0.5], ["F", "4c", 0.0253, 0.3266, 0.1736], ["F", "4c", 0.1543, 0.8574, 0.8208], ["F", "4c", 0.1619, 0.823, 0.1774], ["F", "4c", 0.171, 0.1743, 0.4986]], "relaxed_in": "r²SCAN+U (U = 2.3 eV on Co)", "starting_structure": "a calculated one, made by putting other elements into a structure from the Materials Project or the Crystallography Open Database and relaxing it with the learned potential PET-OMat"}, "values": {"sites": {"Co": {"Vzz_1e21_V_per_m2": -8.09, "asymmetry": 0.11, "Vzz_axis": "at 62° to its shortest bond (to F)", "isotope": "59Co", "quadrupole_coupling_size_MHz": 82.1, "highest_NQR_line_MHz": 17.6}, "Pd": {"Vzz_1e21_V_per_m2": null}, "F1": {"Vzz_1e21_V_per_m2": 25.5, "asymmetry": 0.23}, "F2": {"Vzz_1e21_V_per_m2": 23.2, "asymmetry": 0.21}, "F3": {"Vzz_1e21_V_per_m2": 19.2, "asymmetry": 0.34}, "F4": {"Vzz_1e21_V_per_m2": 23.2, "asymmetry": 0.24}, "F5": {"Vzz_1e21_V_per_m2": 20.4, "asymmetry": 0.59}}}, "ground_state": {"method": "r²SCAN+U", "program": "our DFT code", "energy_above_hull_meV_per_atom": 67, "magnetic_order": "ferrimagnetic"}, "repeats": [{"of": "a calculation of field gradients", "report": ["Where the record gives no value, any figure that this repeat has for it isn't a value either.", "Electric field gradients at Co, by VASP in r²SCAN+U, for the crystal at rest. Vzz is the tensor's principal value of largest size, in 10²¹ V/m², and η its asymmetry. C_Q is the size of eQVzz/h, for ⁵⁹Co, which has spin 7/2 and Q = +420 mb. Every atom is held where it was in our DFT code's calculation of the field gradients.", "Co: Vzz = −8.51 at 60° to its shortest bond (to F) and η = 0.07, so ⁵⁹Co has C_Q = 86.4 MHz and its highest NQR line at 18.5 MHz.", "Vzz at other sites: Pd −6.63, F1 +25.9, F2 +23.4, F3 +19.3, F4 +23.4, F5 +20.8. Vzz at Pd is unsure, since it's what is left of large parts that cancel, on which our codes have disagreed.", "VASP can't search for the lowest filling of the d orbitals, so it was started from the one that our DFT code found, and kept that.", "In our tests in r²SCAN, gradients of over 10²¹ V/m² differed between the two codes by 2.5% in the median, and by 14% or more at one site in ten.", "The number of sites follows from the structure, which the repeat holds, so it isn't checked."], "run_times": {"this_calculation": ["Our DFT code, r²SCAN+U single point, 4 runs (12 atoms, spin-polarised): from 11 s (36 k-points, light settings) to 24 s (64 k-points) on 4 vCPUs (AMD EPYC), summing to 65 s.", "Our DFT code, r²SCAN+U single point (12 atoms, 288 k-points, spin-polarised): 22 s on 16 vCPUs (AMD EPYC).", "Our DFT code, r²SCAN+U search for the lowest filling of the orbitals, 2 runs (12 atoms, 18 k-points, spin-polarised, light settings): 13 to 42 s each on 4 vCPUs (AMD EPYC)."]}}], "notes_on_the_results": {"notes": ["In 10²¹ V/m², Vzz comes out as −8.77 (asymmetry 0.13) at Pd. That isn't given as a value, since it's what is left of large parts that cancel, on which our codes have disagreed.", "By Löwdin's projections, Co's d orbitals hold 7.08 electrons, and dxy + dx²−y² − (dxz + dyz)/2 − dz² is −0.22, with z along the axis of Vzz. These counts move charge from anions to cations, so they compare only between sites with like neighbours, and to about 0.03 electron. A positive imbalance makes Vzz more positive, but uneven p orbitals, which aren't counted, often outweigh it.", "The remaining notes are on the crystal's structure and ground state.", "The crystal's relaxation began in space group P321 with 12 atoms in the primitive cell, and didn't keep that symmetry.", "The gap depends on the magnetic order: on the k-points of the final runs in r²SCAN+U, an order with opposed spins at +5.0 meV per Co has a gap about 0.4 eV wider than the given order's.", "The electrons with a U may settle in several states, and this is the lowest that a search found in this cell.", "The crystal has moments on Pd, which has no U, and in our tests on such compounds so narrow a gap in r²SCAN+U was typically a seventh of HSE06's."]}, "run_times": {"this_property": ["Our DFT code, r²SCAN+U single point with electric field gradients (12 atoms, 288 k-points, spin-polarised): 29 s on 16 vCPUs (AMD EPYC).", "Our DFT code, r²SCAN+U single point (12 atoms, 288 k-points, spin-polarised): 37 s on 16 vCPUs (AMD EPYC).", "Together these used 18 vCPU-minutes."]}}